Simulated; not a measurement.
{"step": "Al(CH3CH(CH2)CH3)2(EtCp)* → Al(CH3CH(CH2)CH3)(EtCp)* + CH3CH(CH2)CH3*", "abbreviations": {"CH3CH(CH2)CH3": "isobutyl, C4H9", "EtCp": "ethylcyclopentadienyl, C7H9"}, "face": "RuAl(110)", "about": "Part of a network of reactions for the thermal atomic layer deposition of RuAl on itself. The slab was cut from the crystal at rev-vdW-DF2's lattice (a = 2.993 Å), and is 6.3 Å thick, with its lowest 50% of atoms held and Al and Ru outermost. In rev-vdW-DF2 its surface energy is 42% above that of the lowest face that was tried, (100), at chemical potentials midway between those of the film's equilibria with its two neighbouring solids. In rev-vdW-DF2's tests of this slab with Cl, CO and an adatom, a finer k-mesh than the energies' moved an energy of adsorption by up to 0.007 eV (0.4%), a wider cell (where the site was the same) by 0.01 eV (0.6%), and more held layers by 0.05 eV (2.7%), where the percentages are of those energies' mean size. The clean slab has no moment in rev-vdW-DF2, but r²SCAN+rVV10 has a magnetic state that is 1 meV an atom lower, which isn't used.", "method": "Plane-wave PAW DFT in our DFT code. rev-vdW-DF2 made the structures and vibrations, from starts that learned potentials proposed, and r²SCAN+rVV10, optB88-vdW and RPBE are single points on those structures. optB88-vdW is close kin to rev-vdW-DF2, so their agreement shows little, and RPBE has no dispersion, so it binds large fragments too weakly. A star marks what is adsorbed. Each fragment is alone in its cell on a clean face, where a film that grows is crowded and rough. Energies are electronic, with no zero-point energy unless they say so. The slab is Al56Ru56, with its lowest 56 atoms held, in a cell of 1.77 nm² by 25 Å, with a dipole correction. Its k-mesh is 2×2 shifted for structures and 3×3 shifted for energies, which are extrapolated from a Gaussian smearing of 0.2 eV. Each energy had a search for lower electronic states. rev-vdW-DF2's also tested for a magnet, and the other methods have spin only where it found one. Wavenumbers are with the slab held still, so by the reduced mass the stretch of a bond to one of its atoms is too low, by up to about half where that atom is much the lighter. Reactants and products are each at their lowest found, and apart, from runs that aren't among those timed here. Free molecules and solids were relaxed in rev-vdW-DF2 too, in cells and meshes of their own, and each method has one cutoff for them and the slab. Atoms count as bonded within 1.22 times the sum of their covalent radii plus 0.1 Å, and hollows of different stacking aren't told apart.", "search": "The learned potential PET-MAD began 18 scans and 40 guesses with the bonds half made, and refined the lowest, which it also tried at 24 other places. Another learned potential climbed from 32 copies of the lowest tops. DFT tried 4 of the lowest paths, and a lower one may exist. Moves between sites and conformers are taken to be faster than the step. One calculator jumped between all these structures, which is the likely cause of any warning on its trajectory's energy.", "known_errors": ["Against 15 barriers of small molecules on Ru, Rh, Ir and NiAl, derived from measurements (three are those of functionals that match molecular beams, one of them RPBE), the mean absolute error was 0.41 eV (46% of the mean size) in rev-vdW-DF2, 0.50 (55%) in r²SCAN+rVV10, 0.35 (39%) in optB88-vdW and 0.16 (18%) in RPBE. On average rev-vdW-DF2 put the 7 from the gas 0.56 eV (77%) too low, the 5 splittings on the surface 0.29 eV (31%) too low and the 3 recombinations 0.28 eV (22%) too high. In rev-vdW-DF2, 29 differences between them of over 0.2 eV (0.87 on average) were 58% off, and 86% had the right sign. So rev-vdW-DF2 missed our pass mark (0.2 eV and 25%, with differences under 50% off and 85% right in sign). RPBE met it. Trends between faces are barely tested. No measured case had a halogen, a precursor or a large ligand, or was on Mo or a silicide.", "In all 26 whole reactions that were checked against tabulated enthalpies (of metal halides, carbonyls and RuO₄), all four methods put the way from the gaseous precursor to the film too far uphill, by a mean 1.6 to 1.9 eV a molecule (47% to 57% of the mean size). Their spread doesn't show this error, and how it's shared among the steps is unknown.", "A random 162 steps were searched again on PET-MAD alone, about three times as hard and from another seed. In rev-vdW-DF2 its top was over 0.1 eV lower (about 14% of a typical barrier) in 24, and that much higher in 11. Only 10 of the lower ones were converged saddles that lead to the products, and those were at most 0.5 eV lower.", "As a test of the program alone, VASP made r²SCAN+rVV10 single points on the same structures for 1099 steps of smaller fragments without spin. Its barriers differed from our DFT code's by a mean 0.004 eV (0.6% of their mean size), and by at most 0.03."], "outcome": "The top is a saddle that was converged on DFT's forces, with a negative curvature along its mode. DFT relaxations from its two sides gave the structures before and after it. Those could stop at 0.05 eV/Å, so either may be a shelf and no true minimum.", "top_above_the_reactants_eV": {"rev-vdW-DF2": 0.27, "r²SCAN+rVV10": 0.37, "optB88-vdW": 0.3, "RPBE": 0.14, "range": "0.23 eV, 85% of their mean size (0.10 eV without RPBE)"}, "top_above_the_free_molecule_eV": {"rev-vdW-DF2": -3.29, "r²SCAN+rVV10": -3.61, "optB88-vdW": -3.08, "RPBE": -0.31, "range": "3.30 eV, 128% of their mean size (0.53 eV without RPBE)", "signs": "agree"}, "reaction_energy_eV": {"rev-vdW-DF2": -0.29, "r²SCAN+rVV10": -0.25, "optB88-vdW": -0.16, "RPBE": -0.49, "range": "0.33 eV, 111% of their mean size (0.13 eV without RPBE)", "signs": "agree"}, "rates": {"about": "By transition-state theory, at kT/h over the highest in free energy of the top and the two sides, with no tunnelling, diffusion or count of equivalent paths. Where two fragments meet, a constant is per site, and is to be multiplied by both coverages. The adsorbate's atoms vibrate harmonically on a rigid slab, with imaginary modes and those under 50 cm⁻¹ raised to that, which understates the entropy of what is loosely bound.", "°C": [200, 300, 400], "forward": {"rev-vdW-DF2_zero_point_change_to_the_top_eV": 0.0, "rev-vdW-DF2_prefactor_over_the_top_at_300_°C_per_s": "1.8e+13", "log10_rate_constant_per_s": {"rev-vdW-DF2": [10.3, 10.9, 11.3], "r²SCAN+rVV10": [9.2, 10.0, 10.5], "optB88-vdW": [10.0, 10.6, 11.1], "RPBE": [11.6, 12.0, 12.2], "range": [2.4, 2.0, 1.7], "range_without_RPBE": [1.1, 0.9, 0.8]}}, "backward": {"rev-vdW-DF2_zero_point_change_to_the_top_eV": 0.02, "rev-vdW-DF2_prefactor_over_the_top_at_300_°C_per_s": "4.3e+12", "log10_rate_constant_per_s": {"rev-vdW-DF2": [6.5, 7.6, 8.4], "r²SCAN+rVV10": [5.8, 7.0, 7.9], "optB88-vdW": [7.5, 8.4, 9.1], "RPBE": [5.7, 6.9, 7.8], "range": [1.8, 1.5, 1.3], "range_without_RPBE": [1.7, 1.4, 1.2]}}, "from_the_gas": {"about": "Of an ideal gas that is trapped at every collision, and then either leaves or takes this step, on 15 sites a nm².", "collisions_per_site_and_s_at_10_Pa": [5300.0, 4800.0, 4400.0], "log10_chance_per_collision": {"rev-vdW-DF2": [0.0, 0.0, 0.0], "r²SCAN+rVV10": [0.0, 0.0, 0.0], "optB88-vdW": [0.0, 0.0, 0.0], "RPBE": [-4.2, -4.9, -5.4], "range": [4.2, 4.9, 5.4], "range_without_RPBE": [0.0, 0.0, 0.0]}}}, "in_rev-vdW-DF2": {"apart": {"Al(CH3CH(CH2)CH3)2(EtCp)*": "Al to 1 Al and 2 Ru; C to 1 Ru (×5); H to 1 Ru; C to 1 Al", "Al(CH3CH(CH2)CH3)(EtCp)*": "Al to 2 Al and 2 Ru; C to 1 Ru (×4); C to 1 Al", "CH3CH(CH2)CH3*": "C to 1 Al and 2 Ru; H to 1 Ru (×2); C to 1 Ru"}, "along_the_path": {"before": {"eV_against_the_top_on_the_structures_mesh": -0.14, "parting_Al1–C2_Å": 2.39, "bonded": "Al to 1 Al and 2 Ru; C to 1 Ru (×5); H to 1 Ru; C to 1 Al"}, "top": {"eV_against_the_top_on_the_structures_mesh": 0.0, "parting_Al1–C2_Å": 2.99, "bonded": "Al to 2 Al and 2 Ru; C to 1 Ru (×6); H to 1 Ru; C to 1 Al"}, "after": {"eV_against_the_top_on_the_structures_mesh": -0.35, "parting_Al1–C2_Å": 3.51, "bonded": "Al to 2 Al and 2 Ru; C to 1 Al and 2 Ru; H to 1 Ru (×2); C to 1 Ru (×5); C to 1 Al"}}, "at_the_top": {"bonds_to_the_slab_Å": {"Al1–Ru(s)": [2.45, 2.64], "Al1–Al(s)": [2.62, 3.13], "C2–Ru(s)": [2.24], "C5–Ru(s)": [2.51], "H6–Ru(s)": [1.79], "C35–Ru(s)": [2.3], "C36–Al(s)": [2.33], "C38–Ru(s)": [2.24], "C40–Ru(s)": [2.23], "C42–Ru(s)": [2.23]}, "own_bonds_Å": {"C2–C5": 1.54, "C5–H6": 1.19, "C5–C7": 1.53, "C5–C11": 1.53, "Al1–C15": 2.0, "C15–C18": 1.54, "C18–C20": 1.53, "C18–C24": 1.53, "C28–C32": 1.52, "C32–C35": 1.52, "Al1–C36": 2.22, "C35–C36": 1.53, "C36–C38": 1.52, "C38–C40": 1.43, "C35–C42": 1.44, "C40–C42": 1.48}, "bader_charge_e": -0.21, "bader_charges_e": {"Al1": 1.92, "C2": -0.25, "C5": 0.01, "C7": 0.02, "C11": 0.03, "C15": -0.66, "C18": 0.09, "C20": 0.03, "C24": 0.01, "C28": 0.02, "C32": 0.05, "C35": -0.12, "C36": -0.69, "C38": -0.16, "C40": -0.15, "C42": -0.15}, "work_function_eV": {"clean": 4.91, "with_it": 4.17}, "d_band_centre_of_the_bonded_atoms_when_clean_eV": -0.83, "largest_move_of_a_slab_atom_Å": 0.23, "wavenumbers_cm-1": "87i 35 43 58 74 81 90 109 113 122 124 137 143 163 171 192 204 207 228 239 242 251 255 280 290 293 333 354 371 382 383 391 423 431 484 499 540 551 605 614 653 721 744 768 778 787 808 809 829 875 894 910 919 929 930 937 952 954 969 994 1000 1007 1016 1038 1040 1049 1068 1079 1097 1139 1146 1157 1160 1176 1188 1218 1236 1270 1294 1305 1307 1313 1324 1343 1343 1361 1362 1363 1372 1383 1390 1417 1418 1424 1425 1428 1433 1436 1444 1446 1449 1591 1948 2676 2822 2857 2872 2877 2884 2885 2907 2913 2920 2924 2924 2955 2960 2968 2980 2985 2987 2990 2994 2997 2999 3017 3054 3062 3074", "structure_Å": "Al1 0.00 0.00 1.95; C2 2.56 1.53 2.11; H3 2.55 0.50 2.52; H4 1.72 2.09 2.54; C5 3.86 2.18 2.60; H6 4.63 2.63 1.81; C7 4.76 1.19 3.35; H8 4.94 0.28 2.75; H9 5.74 1.63 3.58; H10 4.28 0.89 4.29; C11 3.58 3.42 3.47; H12 2.94 4.13 2.94; H13 4.52 3.94 3.73; H14 3.08 3.11 4.40; C15 0.14 -0.93 3.72; H16 -0.62 -0.45 4.36; H17 -0.24 -1.95 3.52; C18 1.47 -1.05 4.50; H19 1.93 -0.04 4.58; C20 1.22 -1.55 5.92; H21 2.16 -1.63 6.49; H22 0.54 -0.88 6.47; H23 0.75 -2.55 5.90; C24 2.46 -1.97 3.78; H25 3.40 -2.06 4.34; H26 2.70 -1.62 2.76; H27 2.03 -2.98 3.68; C28 -4.87 1.03 3.09; H29 -5.29 0.31 3.82; H30 -5.32 0.75 2.10; H31 -5.24 2.03 3.34; C32 -3.36 0.94 3.07; H33 -3.05 -0.08 2.77; H34 -2.99 1.06 4.11; C35 -2.59 1.96 2.24; C36 -1.07 1.90 2.36; H37 -0.81 1.62 3.40; C38 -0.61 3.33 2.15; H39 0.32 3.66 2.62; C40 -1.75 4.19 2.13; H41 -1.76 5.18 2.59; C42 -2.97 3.34 2.15; H43 -3.90 3.73 2.59; Al(s) 1.62 -1.81 -0.02; Al(s) -0.81 1.62 0.06; Ru(s) 1.77 0.79 0.15; Ru(s) -0.85 -1.05 -0.10; Ru(s) 4.06 2.48 0.12; Ru(s) -3.28 2.51 0.11; Ru(s) -0.82 4.22 0.10"}}, "notes": ["Whatever has over nine atoms other than H is in a wider cell than the rest. Each energy is taken against its own cell's clean slab.", "No barrier was sought between the gas and its adsorbed state."], "doubts": ["Some of these results are doubtful; see the notes after them."], "notes_on_the_results": {"doubts": ["Al(CH3CH(CH2)CH3)2(EtCp)* has a ring that lies on the slab, and holds its Al by only one carbon, so it's well on the way to splitting.", "Al(CH3CH(CH2)CH3)(EtCp)* has a ring that lies on the slab, and holds its Al by only one carbon, so it's well on the way to splitting."]}, "run_times": ["a search for a fragment's poses with the learned potential PET-MAD (155 atoms): 2,289 s on 16 vCPUs (AMD EPYC).", "a search for a step's saddles with the learned potential PET-MAD (155 atoms): 2,343 s on 16 vCPUs (AMD EPYC).", "rev-vdW-DF2 search for a saddle and its ends in our DFT code, with the learned potential PET-MAD choosing the steps, 2 runs (155 atoms): 1,219 to 3,024 s each on 16 vCPUs (AMD EPYC, Intel Xeon).", "rev-vdW-DF2 relaxation of a slab in our DFT code (112 atoms): 59 s on 16 vCPUs (Intel Xeon).", "rev-vdW-DF2 single point on a slab in our DFT code, with a search for lower electronic states, 3 runs (112 to 155 atoms): 43 to 1,091 s each on 16 vCPUs (AMD EPYC, Intel Xeon).", "r²SCAN+rVV10 single point on a slab in our DFT code, with a search for lower electronic states, 2 runs (112 to 155 atoms): 177 to 287 s each on 16 vCPUs (AMD EPYC).", "optB88-vdW single point on a slab in our DFT code, with a search for lower electronic states, 2 runs (112 to 155 atoms): 191 to 302 s each on 16 vCPUs (Intel Xeon).", "RPBE single point on a slab in our DFT code, with a search for lower electronic states, 2 runs (112 to 155 atoms): 69 to 211 s each on 16 vCPUs (AMD EPYC, Intel Xeon).", "searches for saddles and their ends with a learned potential, and not DFT (155 atoms): 48 s on one shared H100.", "rev-vdW-DF2 force constants of an adsorbate by finite differences in our DFT code, 8 runs (155 atoms): 864 to 4,066 s each on 16 vCPUs (AMD EPYC, Intel Xeon)."]}